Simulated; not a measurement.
{"formula": "Sr4Fe4O11", "space_group": "Cmmm", "property": "pair of antisites", "of": {"defect": "Fe and Sr on each other's sites", "charge": 0}, "method": {"name": "r²SCAN+U (U = 2.5 eV on Fe) supercell, relaxed in a fixed cell", "program": "dft", "known_error": "It wasn't checked against measurement; in our tests larger cells changed it by up to 0.52 eV, and may change it by more where the two atoms aren't neighbours or leave their sites."}, "notes": ["Two nearby atoms of unlike elements, from among Fe and Sr, were exchanged in an antiferromagnetic supercell of 76 atoms that repeats every 9.4 Å, and all atoms were relaxed in the fixed cell.", "Only the neutral defect was calculated, though in a crystal with a gap a charged one may cost less.", "An element's sites are numbered in the order in which the structure lists them.", "The remaining notes are on the crystal's structure and ground state.", "In our tests on oxides, the gap in r²SCAN with a U missed measured ones by 0.5 eV on average, and was about as often too wide as too narrow.", "r²SCAN+U can choose the wrong magnetic order, or give one to a crystal that really has none."], "structure": {"cell": {"a": 7.689, "b": 10.996, "c": 5.48}, "sites": [["Sr", "2a", 0, 0, 0], ["Sr", "2b", 0.5, 0, 0], ["Sr", "4j", 0, 0.2589, 0.5], ["Fe", "4e", 0.25, 0.25, 0], ["Fe", "4h", 0.2529, 0, 0.5], ["O", "2c", 0.5, 0, 0.5], ["O", "4i", 0, 0.271, 0], ["O", "16r", 0.2237, 0.1195, 0.2628]], "relaxed_in": "r²SCAN+U (U = 2.5 eV on Fe)", "starting_structure": "a measured one from the Crystallography Open Database"}, "values": {"energy_to_exchange_two_nearby_atoms_eV": 3.94}, "ground_state": {"method": "r²SCAN+U", "program": "dft", "energy_above_hull_meV_per_atom": 0, "magnetic_order": "antiferromagnetic"}, "notes_on_the_results": {"notes": ["The cheapest pair is Fe1–Sr1 (3.35 Å), whose exchange takes 3.94 eV.", "The mean distance to the atoms that were nearest to each site goes from 2.01 to 2.36 Å with Sr on Fe1's site (6 O, which end at 2.25 to 2.42 Å) and from 2.60 to 2.43 Å with Fe on Sr1's site (8 O, which end at 2.08 to 3.43 Å). Those atoms are each site's nearest before the swap, and needn't be so afterwards. The distances that shorten by 0.4 Å or more, to under 3.6 Å, are 1 Fe–Sr from 3.84 to 3.38 Å, 6 Fe–O from 2.60 to 2.10 Å, 2 Fe–O from 4.10 to 3.05 Å, 2 O–O from 3.44 to 2.67 Å, 2 O–O from 4.33 to 2.98 Å and 2 O–O from 4.31 to 3.48 Å. In all, 1 Fe and 2 O move by 0.7 to 1.1 Å.", "The exchanged atoms' moments: Fe +4.0 μB, against +3.8 on its own site. Each is counted in a sphere whose size follows the atom's shortest bond, so part of a change can come from that. The crystal's gap in r²SCAN+U is 0.82 eV, and the swap leaves 1.0 electrons in it, about 0.2 eV above the valence band (from 0.0 to 0.5 eV in this cell).", "With a U, electrons can settle in several states. Those beside the swap weren't fully searched, and no start moved an electron between atoms, so a lower state may have been missed. This cell has ended with little or no gap above its highest filled level, which makes that likelier.", "One Sr lies 6.4 Å away, about as far as the supercell reaches, yet its bond to one O, which is 4.3 Å from the defect, goes from 2.88 to 2.77 Å. So the distortion may be that of the defect and its copies together, and a lone one's may differ. A learned potential (PET-OMat) gave DFT its first guesses. It also pushed the atoms around this pair to look for other minima, and the lowest that it reached in that way led DFT to a higher form. Also relaxed: Fe1–Sr1 (3.35 Å) from a pushed guess, 0.07 eV higher; Fe1–Sr2 (3.35 Å) from a pushed guess, 0.17 eV higher; Fe1–Sr2 (3.35 Å) from its first guess, 0.25 eV higher; Fe1–Sr3 (3.35 Å), 0.38 eV higher. Further pairs were relaxed only with that potential, which puts Fe2–Sr1 (3.36 Å), Fe2–Sr3 (3.45 Å), Fe2–Sr2 (3.33 Å) and Fe2–Sr3 (3.26 Å) higher, though it can misrank them."]}, "run_times": {"this_property": ["The learned potential PET-OMat, relaxations of a supercell with an antisite pair (76 atoms, 7 defect positions): 95 s on 16 vCPUs (AMD EPYC).", "r²SCAN+U relaxation in a fixed cell, 7 runs (76 atoms, 16 k-points, spin-polarised): from 1.7 min to 2.9 min (both of those: 6 steps) on 16 vCPUs (AMD EPYC), summing to 16 min.", "r²SCAN+U single point, 15 runs (spin-polarised): from 16 s (38 atoms, 32 k-points) to 2.6 min (76 atoms, 48 k-points) on 16 vCPUs (AMD EPYC), summing to 20 min.", "Together these used 10 vCPU-hours.", "Its runs, timed or not, include those on the perfect crystal."]}}